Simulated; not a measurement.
{"formula": "Cs2Ga3", "space_group": "I4/mmm", "property": "refractive index and optical absorption", "method": {"name": "r²SCAN by independent particles, moved to HSE06's gap, without excitons, local fields, phonons or spin–orbit coupling", "program": "dft", "known_error": "In our tests on 54 crystals with direct gaps over 1.2 eV, it missed the refractive index measured below the gap by 3% on average, while Abbe numbers were about a quarter too high, and absorption near the edge was often only half the measured."}, "notes": ["Coordinates of k are in the reciprocal axes of the conventional cell."], "caution": "Some of these results are doubtful; see the notes after them.", "structure": {"cell": {"a": 6.216, "c": 16.609}, "sites": [["Cs", "4d", 0, 0.5, 0.25], ["Cs", "4e", 0, 0, 0.389], ["Ga", "4e", 0, 0, 0.1226], ["Ga", "8i", 0.2926, 0, 0]], "relaxed_in": "r²SCAN", "starting_structure": "a calculated one, made by putting other elements into a structure from the Materials Project or the Crystallography Open Database and relaxing it with the learned potential PET-OMat"}, "values": {"refractive_index_at_long_wavelengths": 3.98, "electronic_permittivity": 15.8, "refractive_index_at_589_nm": 4.62, "refractive_index_at_589_nm_by_polarisation": {"across c": 4.53, "along c": 4.87}, "birefringence_at_long_wavelengths": 0.462, "birefringence_at_589_nm": 0.34, "abbe_number": null, "onset_of_direct_absorption_at_1_per_μm_eV": 0.99, "onset_above_band_gap_eV": 0.82, "onset_of_direct_absorption_at_10_per_μm_eV": 1.24, "direct_absorption_at_589_nm_per_μm": 58, "efficiency_of_an_ideal_solar_cell_0.5_μm_thick_by_direct_absorption_percent": 0.5}, "ground_state": {"method": "r²SCAN", "program": "dft", "energy_above_hull_meV_per_atom": 1, "magnetic_order": "none"}, "notes_on_the_results": {"notes": ["Every transition is moved up by 0.30 eV, which makes the least direct gap 0.52 eV, as in HSE06. The band gap in HSE06 is 0.17 eV, and without phonons nothing is absorbed between the two.", "The transition across r²SCAN's least direct gap, at the zone-boundary point k = (0.5, 0.5, 0), is forbidden or nearly so: its Kane energy 2|p|²/m is under 0.01 eV. The first transition at that point whose mean Kane energy is 1 eV or more lies 0.61 eV higher.", "Direct absorption that is under 1 per μm, but can still matter in a thick piece, begins at the least direct gap of 0.52 eV.", "The polarisations' onsets lie close together: their spread, from where one reaches 1 per μm to where all do, is 0.05 eV.", "Up to 8 eV, the mean ε₂, smoothed by 0.1 eV, has a peak of 25 at 2.2 eV.", "Light of 589 nm lies above the direct gap, so the index there is the real part of a complex one, which we haven't tested and which can change fast with the wavelength. The mean index doesn't rise from 656 nm to 486, where it is 4.87 and 3.18, so it has no Abbe number.", "Sunlight (AM1.5G) offers 69.0 mA/cm² above the band gap of 0.17 eV, of which a film 500 nm thick on a mirror, with no reflection at its front, absorbs 49.9 by direct transitions. With only the radiative loss of a perfect absorber with that gap, a film's efficiency would be 0.5%. With so indirect a gap a real film also absorbs with a phonon's help, as silicon does, and could be far more efficient. That is as uncertain as the absorption near the edge.", "The shift exceeds the gap that it corrects, so the strength of the absorption near the edge is uncertain.", "The onsets share the error of HSE06's gap. In our tests on 27 semiconductors to which it gave under 1 eV, HSE06 missed the measured gap by 0.2 eV on average.", "The remaining notes are on the crystal's structure and ground state.", "In r²SCAN, a gap as narrow as this crystal's is often half the real one, or less."]}, "run_times": {"this_property": ["HSE06 single point with band energies, 2 runs (10 atoms, 75 k-points): 29 s (bands at 4 k-points) and 34 s (bands at 2 k-points) on 16 vCPUs (Intel Xeon).", "r²SCAN single point with independent-particle optics (10 atoms, 200 k-points, 100-point k-mesh for the optics, 113 bands, k·p interpolation between the k-points): 91 s on 4 vCPUs (Intel Xeon).", "r²SCAN single point with independent-particle optics (10 atoms, 200 k-points, 1 k-point for the optics, 14 empty bands): 31 s on 4 vCPUs (Intel Xeon).", "Together these used 25 vCPU-minutes."]}}